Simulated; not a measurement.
{"formula": "Cs6CaCl8", "space_group": "R-3", "property": "Bader charges", "method": {"name": "r²SCAN+rVV10, with Bader's analysis of the density", "program": "our DFT code", "known_error": "In our tests on over 100 crystals, our DFT code's and VASP's mean charges of an element differed by 0.01 e in the median, and by about 0.3 e at most, in perchlorates, where our DFT code's match a calculation with all the electrons."}, "notes": ["A Bader charge is not an oxidation state: in a salt it's usually smaller, and in an alloy it also counts how the atoms share the space.", "Our own script averages the atoms' charges, and gives any maximum of the density on a bond between two like atoms of a non-metal or metalloid to those atoms.", "The remaining notes are on the crystal's structure and ground state.", "The gap of a halide in r²SCAN+rVV10 is typically 25 to 35% too narrow, by our tests."], "values": {"mean_charges_e": {"Cs": 0.85, "Ca": 1.6, "Cl": -0.84}, "mean_basin_volumes_Å3": {"Cs": 37.3, "Ca": 13.2, "Cl": 35.7}}, "structure": {"cell": {"a": 9.832, "c": 19.761}, "sites": [["Cs", "18f", 0.0192, 0.4121, 0.9156], ["Ca", "3a", 0, 0, 0], ["Cl", "6c", 0, 0, 0.3461], ["Cl", "18f", 0.0084, 0.2363, 0.078]], "relaxed_in": "r²SCAN+rVV10", "starting_structure": "a calculated one from the Alexandria database"}, "ground_state": {"method": "r²SCAN+rVV10", "program": "our DFT code", "energy_above_hull_meV_per_atom": 38, "magnetic_order": "none"}, "notes_on_the_results": {"notes": ["The basins leave out 5% of the cell, where the density is under 0.001 electrons per bohr³."]}, "run_times": {"this_property": ["Our DFT code, r²SCAN+rVV10 single point with Bader charges (15 atoms, 80 k-points): 7 s on 16 vCPUs (AMD EPYC)."]}}